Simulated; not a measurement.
{"material": "amorphous Er₀.₇Hf₀.₃O₁.₆₅ on 3C-SiC", "family": "amorphous insulators on silicon, germanium and other cubic channels", "design": {"channel": "3C-SiC", "host": "Er", "guest": "Hf", "share": 0.3, "nitrogen": 0}, "what": "one periodic stack of amorphous Er₀.₇Hf₀.₃O₁.₆₅ and 3C-SiC(001), with two interfaces", "formula": "Er20Hf9C60O68Si70", "method": "A stack is periodic, with two abrupt interfaces on 3C-SiC(001), and has no native oxide, interlayer, hydrogen or fixed charge. Both of the channel's faces end in Si. The insulator has just enough extra anions to take the electrons of the faces' cut bonds. The insulator was melted and quenched between the faces by the learned potential PET-MAD, with every mass set to 25 u, under restraints that keep the channel whole, its back bonds free of anions, the anions apart and the film unpolarised. Then r²SCAN relaxed it for up to about eight steps at one k-point, with the channel's inner planes held, and lined up the two sides by the potentials at their atoms. The insulator's edges are medians over 6 cells of the glass alone, which PET-MAD quenched and r²SCAN relaxed. They are from PBE0 with 1/ε∞ of exact exchange, in one snapshot of PET-MAD's zero-point and 300 K vibrations. The channel's edges are HSE06's at r²SCAN's lattice, with the valence edge raised as spin–orbit coupling raises r²SCAN's. The code is our DFT code, but for the channel's lattice and spin–orbit shift and the glass's ε∞, which are VASP's.", "check_against_measurements": {"summary": "This method failed its check, against internal photoemission from one group on 12 channels and photoemission from seven groups on silicon. Between channels, a change in the insulator's conduction edge over the channel's valence edge was 0.68 eV off (root mean square), where 0.5 was allowed and predicting no change gives 0.70. A change of insulator was 0.69 eV off for electrons, against 0.64, and 0.87 for holes, against 0.92. Without silica, both were about twice as far off as predicting no change. Against internal photoemission, the conduction edges of insulators other than silica lay 0.5 eV too low on silicon, on average, and 0.5 eV too high on germanium. Barriers for holes were 0.7 eV too high on average, and Al₂O₃'s and HfO₂'s on silicon 0.9 to 2.3 eV too high. Nine of the alloy channels weren't compared, SiGe among them. The channel's gap, which the barrier for electrons subtracts, is unchecked, as are the density, the permittivity and the bonds.", "properties": {}}, "known_limit": "Where our DFT code holds a lanthanide's 4f shell in the core, it uses pslibrary's PAW files with an added f projector. That projector was set by agreement with VASP, so a repeat in VASP isn't wholly independent.", "caveats": ["The potential feels no long-range field, and it sets where the ions near the interface end up, and so the interface's dipole. Melting eight pairs again in r²SCAN moved their mean barriers by up to 0.7 eV, and the standard errors leave that out.", "A stack has a gap if r²SCAN gives it over 0.3 eV at its one k-point. The others are averaged in, and the mean is unsound if they are the majority.", "The learned potential treated Er as Y. DFT has Er with its 4f shell in the core, so the edges leave out any 4f levels.", "By our own rule, a cell is partly crystallised if its cations' strongest Bragg peak is over half a perfect crystal's. Glassy ones have 0.15 to 0.4 of it, and some lie between.", "The hybrid's gaps of these glasses can miss those of real films by about 2 eV either way. Silica's is 9.9 eV against a measured 8.9 (Afanas'ev and Stesmans, 2000)."], "this_stack": {"electron_barrier_ev": 2.626, "hole_barrier_ev": 1.174, "r2scan_gap_at_one_k_point_ev": 2.59}, "mean_of_all_stacks": {"electron_barrier_ev": 2.883, "hole_barrier_ev": 0.918, "percent_with_a_gap": 100.0}, "partly_crystallised": false, "strongest_bragg_peak_of_the_cations": 0.371, "mean_atom_of_the_channel_faces": {"bonds_to_insulator_anions": 2.0, "bonds_to_insulator_cations": 0.0, "bonds_along_the_face": 0.0, "share_with_under_four_bonds": 0.0}, "largest_force_left_ev_angstrom": 0.12, "quench_ps": 13.8, "structure_from_learned_potential": {"lattice_angstrom": [[8.708, 4.354, 0.0], [-4.354, 8.708, 0.0], [0.0, 0.0, 29.775]], "sites_fractional": [["Si", 0.9827, 0.9993, 0.4333], ["Si", 0.2693, 0.079, 0.449], ["Si", 0.1671, 0.3996, 0.4442], ["Si", 0.5241, 0.5043, 0.4423], ["Si", 0.4302, 0.8023, 0.4388], ["Si", 0.7085, 0.906, 0.4333], ["Si", 0.6143, 0.2081, 0.44], ["Si", 0.8921, 0.2984, 0.4322], ["Si", 0.798, 0.6017, 0.4311], ["Si", 0.0755, 0.7004, 0.4428], ["C", 0.2479, 0.2479, 0.4103], ["C", 0.3465, 0.9478, 0.4069], ["C", 0.4574, 0.6471, 0.4032], ["C", 0.553, 0.3527, 0.4036], ["C", 0.65, 0.0567, 0.4014], ["C", 0.7502, 0.7542, 0.3984], ["C", 0.8486, 0.451, 0.3981], ["C", 0.9432, 0.1486, 0.3981], ["C", 0.0459, 0.8475, 0.4022], ["C", 0.1444, 0.5537, 0.4054], ["Si", 0.1016, 0.1995, 0.3664], ["Si", 0.2001, 0.8975, 0.3667], ["Si", 0.3, 0.5999, 0.3678], ["Si", 0.3981, 0.2999, 0.3691], ["Si", 0.4963, 0.0028, 0.3667], ["Si", 0.5994, 0.6993, 0.3639], ["Si", 0.697, 0.3997, 0.364], ["Si", 0.7961, 0.1004, 0.363], ["Si", 0.901, 0.8002, 0.3634], ["Si", 0.0016, 0.5017, 0.3646], ["C", 0.15, 0.05, 0.329], ["C", 0.45, 0.15, 0.329], ["C", 0.35, 0.45, 0.329], ["C", 0.65, 0.55, 0.329], ["C", 0.55, 0.85, 0.329], ["C", 0.85, 0.95, 0.329], ["C", 0.75, 0.25, 0.329], ["C", 0.05, 0.35, 0.329], ["C", 0.95, 0.65, 0.329], ["C", 0.25, 0.75, 0.329], ["Si", 0.0, 0.0, 0.2925], ["Si", 0.3, 0.1, 0.2925], ["Si", 0.2, 0.4, 0.2925], ["Si", 0.5, 0.5, 0.2925], ["Si", 0.4, 0.8, 0.2925], ["Si", 0.7, 0.9, 0.2925], ["Si", 0.6, 0.2, 0.2925], ["Si", 0.9, 0.3, 0.2925], ["Si", 0.8, 0.6, 0.2925], ["Si", 0.1, 0.7, 0.2925], ["C", 0.25, 0.25, 0.2559], ["C", 0.35, 0.95, 0.2559], ["C", 0.45, 0.65, 0.2559], ["C", 0.55, 0.35, 0.2559], ["C", 0.65, 0.05, 0.2559], ["C", 0.75, 0.75, 0.2559], ["C", 0.85, 0.45, 0.2559], ["C", 0.95, 0.15, 0.2559], ["C", 0.05, 0.85, 0.2559], ["C", 0.15, 0.55, 0.2559], ["Si", 0.1, 0.2, 0.2193], ["Si", 0.2, 0.9, 0.2193], ["Si", 0.3, 0.6, 0.2193], ["Si", 0.4, 0.3, 0.2193], ["Si", 0.5, 1.0, 0.2193], ["Si", 0.6, 0.7, 0.2193], ["Si", 0.7, 0.4, 0.2193], ["Si", 0.8, 0.1, 0.2193], ["Si", 0.9, 0.8, 0.2193], ["Si", 1.0, 0.5, 0.2193], ["C", 0.15, 0.05, 0.1828], ["C", 0.45, 0.15, 0.1828], ["C", 0.35, 0.45, 0.1828], ["C", 0.65, 0.55, 0.1828], ["C", 0.55, 0.85, 0.1828], ["C", 0.85, 0.95, 0.1828], ["C", 0.75, 0.25, 0.1828], ["C", 0.05, 0.35, 0.1828], ["C", 0.95, 0.65, 0.1828], ["C", 0.25, 0.75, 0.1828], ["Si", 0.0, 0.0, 0.1462], ["Si", 0.3, 0.1, 0.1462], ["Si", 0.2, 0.4, 0.1462], ["Si", 0.5, 0.5, 0.1462], ["Si", 0.4, 0.8, 0.1462], ["Si", 0.7, 0.9, 0.1462], ["Si", 0.6, 0.2, 0.1462], ["Si", 0.9, 0.3, 0.1462], ["Si", 0.8, 0.6, 0.1462], ["Si", 0.1, 0.7, 0.1462], ["C", 0.25, 0.25, 0.1097], ["C", 0.35, 0.95, 0.1097], ["C", 0.45, 0.65, 0.1097], ["C", 0.55, 0.35, 0.1097], ["C", 0.65, 0.05, 0.1097], ["C", 0.75, 0.75, 0.1097], ["C", 0.85, 0.45, 0.1097], ["C", 0.95, 0.15, 0.1097], ["C", 0.05, 0.85, 0.1097], ["C", 0.15, 0.55, 0.1097], ["Si", 0.0964, 0.2004, 0.0732], ["Si", 0.1959, 0.9014, 0.0717], ["Si", 0.3058, 0.6006, 0.072], ["Si", 0.4027, 0.3, 0.0741], ["Si", 0.4997, 0.9982, 0.0742], ["Si", 0.5959, 0.6985, 0.0715], ["Si", 0.698, 0.4004, 0.0734], ["Si", 0.8008, 0.0996, 0.0739], ["Si", 0.9029, 0.8036, 0.0719], ["Si", 0.0007, 0.5036, 0.0738], ["C", 0.1387, 0.0527, 0.0333], ["C", 0.4493, 0.148, 0.0388], ["C", 0.3596, 0.4465, 0.0349], ["C", 0.6463, 0.5465, 0.0338], ["C", 0.547, 0.8519, 0.0349], ["C", 0.8485, 0.9539, 0.0353], ["C", 0.7507, 0.2498, 0.038], ["C", 0.0489, 0.3546, 0.0378], ["C", 0.9562, 0.6531, 0.0342], ["C", 0.2549, 0.7524, 0.0351], ["Si", 0.975, 0.0278, 0.9923], ["Si", 0.2932, 0.1161, 0.0037], ["Si", 0.2046, 0.3919, 0.004], ["Si", 0.5111, 0.4662, 0.9925], ["Si", 0.3904, 0.8335, 0.9973], ["Si", 0.7015, 0.8953, 0.0002], ["Si", 0.6052, 0.1813, 0.0038], ["Si", 0.8944, 0.3178, 0.0025], ["Si", 0.7998, 0.6041, 0.0021], ["Si", 0.118, 0.6805, 0.9978], ["Er", 0.9989, 0.7999, 0.8939], ["O", 0.0439, 0.7332, 0.7961], ["O", 0.8363, 0.9355, 0.665], ["O", 0.4515, 0.3127, 0.7635], ["Hf", 0.5156, 0.3207, 0.5428], ["O", 0.7144, 0.1511, 0.7848], ["Er", 0.1038, 0.5244, 0.8195], ["O", 0.9703, 0.4925, 0.6568], ["O", 0.6588, 0.8084, 0.7722], ["Er", 0.7719, 0.1202, 0.8544], ["O", 0.2919, 0.0841, 0.8321], ["O", 0.205, 0.0228, 0.6222], ["O", 0.0207, 0.3363, 0.4631], ["O", 0.8566, 0.6437, 0.5929], ["O", 0.8448, 0.4609, 0.9734], ["O", 0.7442, 0.3668, 0.7174], ["Hf", 0.8782, 0.7098, 0.66], ["Er", 0.4088, 0.0962, 0.6502], ["O", 0.6594, 0.4425, 0.5699], ["Er", 0.257, 0.7838, 0.6233], ["O", 0.0885, 0.5804, 0.8859], ["O", 0.7138, 0.3418, 0.8616], ["O", 0.4351, 0.6232, 0.7389], ["O", 0.9229, 0.6473, 0.4639], ["Er", 0.2077, 0.4384, 0.62], ["O", 0.3728, 0.7394, 0.4831], ["O", 0.3507, 0.8742, 0.6825], ["O", 0.0617, 0.3048, 0.5803], ["Er", 0.4065, 0.9442, 0.8924], ["O", 0.3443, 0.9895, 0.9722], ["O", 0.8475, 0.9459, 0.4628], ["O", 0.07, 0.7933, 0.6683], ["O", 0.3152, 0.0468, 0.5005], ["O", 0.8217, 0.6993, 0.8609], ["O", 0.6649, 0.6994, 0.6549], ["O", 0.2119, 0.4639, 0.4909], ["Er", 0.6668, 0.3727, 0.7874], ["Er", 0.6671, 0.5541, 0.8869], ["O", 0.666, 0.1537, 0.5545], ["Er", 0.2969, 0.6312, 0.9055], ["O", 0.714, 0.851, 0.5511], ["Er", 0.5084, 0.9824, 0.5379], ["Hf", 0.4686, 0.6983, 0.806], ["O", 0.5464, 0.0541, 0.7118], ["O", 0.9793, 0.2203, 0.7118], ["O", 0.5632, 0.3126, 0.9739], ["Hf", 0.8217, 0.6898, 0.792], ["O", 0.2786, 0.5924, 0.6681], ["Er", 0.0534, 0.0238, 0.6799], ["Er", 0.1536, 0.117, 0.5567], ["O", 0.4218, 0.7729, 0.9494], ["Hf", 0.2928, 0.6137, 0.5284], ["O", 0.169, 0.5288, 0.9749], ["Er", 0.477, 0.0802, 0.787], ["Er", 0.94, 0.7751, 0.5399], ["Er", 0.8597, 0.3853, 0.6001], ["O", 0.8938, 0.4768, 0.7886], ["Er", 0.7546, 0.1455, 0.7083], ["O", 0.3244, 0.3077, 0.6703], ["O", 0.9442, 0.9477, 0.9469], ["O", 0.94, 0.1868, 0.9726], ["O", 0.4135, 0.7666, 0.5685], ["O", 0.3787, 0.4718, 0.5719], ["O", 0.1311, 0.7671, 0.9533], ["O", 0.869, 0.647, 0.7234], ["O", 0.3893, 0.1836, 0.5746], ["O", 0.7475, 0.7451, 0.9734], ["Hf", 0.1502, 0.9514, 0.8134], ["O", 0.3615, 0.8617, 0.7815], ["O", 0.5731, 0.871, 0.4633], ["O", 0.3236, 0.568, 0.8281], ["O", 0.5709, 0.035, 0.8551], ["O", 0.1238, 0.961, 0.7452], ["O", 0.1035, 0.0545, 0.4655], ["O", 0.4986, 0.7371, 0.871], ["O", 0.5671, 0.9772, 0.6159], ["Hf", 0.9428, 0.4238, 0.721], ["O", 0.7613, 0.2565, 0.4624], ["O", 0.6496, 0.0409, 0.9736], ["O", 0.5183, 0.1846, 0.4826], ["O", 0.6401, 0.5763, 0.8126], ["O", 0.9637, 0.9794, 0.569], ["O", 0.4911, 0.5271, 0.9422], ["O", 0.1551, 0.4753, 0.7438], ["O", 0.9708, 0.9925, 0.8437], ["Er", 0.5564, 0.8195, 0.7049], ["O", 0.67, 0.565, 0.4625], ["O", 0.1259, 0.7494, 0.4917], ["Hf", 0.7643, 0.0271, 0.5975], ["Hf", 0.3459, 0.4386, 0.7223], ["O", 0.2184, 0.8385, 0.8692], ["O", 0.4627, 0.4596, 0.4901], ["O", 0.7999, 0.1974, 0.6347], ["Er", 0.6183, 0.6668, 0.5851], ["Er", 0.2099, 0.7474, 0.7288], ["O", 0.1458, 0.6463, 0.5752], ["O", 0.2501, 0.2546, 0.9745]]}, "structure_after_r2scan": {"lattice_angstrom": [[8.708, 4.354, 0.0], [-4.354, 8.708, 0.0], [0.0, 0.0, 29.775]], "sites_fractional": [["Si", 0.9877, 0.9995, 0.4348], ["Si", 0.2787, 0.0783, 0.4516], ["Si", 0.1694, 0.3928, 0.4447], ["Si", 0.5269, 0.5029, 0.4425], ["Si", 0.4308, 0.8016, 0.4407], ["Si", 0.7119, 0.9068, 0.4333], ["Si", 0.6125, 0.2085, 0.4382], ["Si", 0.8907, 0.298, 0.4327], ["Si", 0.7995, 0.6018, 0.4307], ["Si", 0.0785, 0.6966, 0.4439], ["C", 0.2486, 0.2452, 0.4103], ["C", 0.3493, 0.9471, 0.4079], ["C", 0.4565, 0.6473, 0.4046], ["C", 0.5537, 0.3541, 0.4027], ["C", 0.6515, 0.0559, 0.401], ["C", 0.7515, 0.7545, 0.3983], ["C", 0.8492, 0.4504, 0.3981], ["C", 0.9447, 0.1478, 0.399], ["C", 0.0486, 0.8465, 0.4033], ["C", 0.1463, 0.5506, 0.4065], ["Si", 0.1025, 0.1987, 0.367], ["Si", 0.2015, 0.8979, 0.3675], ["Si", 0.3001, 0.5994, 0.3684], ["Si", 0.3978, 0.2997, 0.3692], ["Si", 0.4973, 0.0021, 0.367], ["Si", 0.5994, 0.6996, 0.3645], ["Si", 0.6979, 0.4003, 0.3639], ["Si", 0.798, 0.1008, 0.3633], ["Si", 0.9029, 0.8004, 0.3639], ["Si", 0.0026, 0.5011, 0.3651], ["C", 0.15, 0.05, 0.329], ["C", 0.45, 0.15, 0.329], ["C", 0.35, 0.45, 0.329], ["C", 0.65, 0.55, 0.329], ["C", 0.55, 0.85, 0.329], ["C", 0.85, 0.95, 0.329], ["C", 0.75, 0.25, 0.329], ["C", 0.05, 0.35, 0.329], ["C", 0.95, 0.65, 0.329], ["C", 0.25, 0.75, 0.329], ["Si", 0.0, 0.0, 0.2925], ["Si", 0.3, 0.1, 0.2925], ["Si", 0.2, 0.4, 0.2925], ["Si", 0.5, 0.5, 0.2925], ["Si", 0.4, 0.8, 0.2925], ["Si", 0.7, 0.9, 0.2925], ["Si", 0.6, 0.2, 0.2925], ["Si", 0.9, 0.3, 0.2925], ["Si", 0.8, 0.6, 0.2925], ["Si", 0.1, 0.7, 0.2925], ["C", 0.25, 0.25, 0.2559], ["C", 0.35, 0.95, 0.2559], ["C", 0.45, 0.65, 0.2559], ["C", 0.55, 0.35, 0.2559], ["C", 0.65, 0.05, 0.2559], ["C", 0.75, 0.75, 0.2559], ["C", 0.85, 0.45, 0.2559], ["C", 0.95, 0.15, 0.2559], ["C", 0.05, 0.85, 0.2559], ["C", 0.15, 0.55, 0.2559], ["Si", 0.1, 0.2, 0.2193], ["Si", 0.2, 0.9, 0.2193], ["Si", 0.3, 0.6, 0.2193], ["Si", 0.4, 0.3, 0.2193], ["Si", 0.5, 1.0, 0.2193], ["Si", 0.6, 0.7, 0.2193], ["Si", 0.7, 0.4, 0.2193], ["Si", 0.8, 0.1, 0.2193], ["Si", 0.9, 0.8, 0.2193], ["Si", 1.0, 0.5, 0.2193], ["C", 0.15, 0.05, 0.1828], ["C", 0.45, 0.15, 0.1828], ["C", 0.35, 0.45, 0.1828], ["C", 0.65, 0.55, 0.1828], ["C", 0.55, 0.85, 0.1828], ["C", 0.85, 0.95, 0.1828], ["C", 0.75, 0.25, 0.1828], ["C", 0.05, 0.35, 0.1828], ["C", 0.95, 0.65, 0.1828], ["C", 0.25, 0.75, 0.1828], ["Si", 0.0, 0.0, 0.1462], ["Si", 0.3, 0.1, 0.1462], ["Si", 0.2, 0.4, 0.1462], ["Si", 0.5, 0.5, 0.1462], ["Si", 0.4, 0.8, 0.1462], ["Si", 0.7, 0.9, 0.1462], ["Si", 0.6, 0.2, 0.1462], ["Si", 0.9, 0.3, 0.1462], ["Si", 0.8, 0.6, 0.1462], ["Si", 0.1, 0.7, 0.1462], ["C", 0.25, 0.25, 0.1097], ["C", 0.35, 0.95, 0.1097], ["C", 0.45, 0.65, 0.1097], ["C", 0.55, 0.35, 0.1097], ["C", 0.65, 0.05, 0.1097], ["C", 0.75, 0.75, 0.1097], ["C", 0.85, 0.45, 0.1097], ["C", 0.95, 0.15, 0.1097], ["C", 0.05, 0.85, 0.1097], ["C", 0.15, 0.55, 0.1097], ["Si", 0.0965, 0.199, 0.0728], ["Si", 0.1963, 0.9006, 0.0713], ["Si", 0.3056, 0.6004, 0.0715], ["Si", 0.4031, 0.2996, 0.0737], ["Si", 0.4994, 0.9974, 0.0738], ["Si", 0.5958, 0.698, 0.0712], ["Si", 0.6979, 0.3997, 0.0731], ["Si", 0.8014, 0.0989, 0.0736], ["Si", 0.9031, 0.8026, 0.0716], ["Si", 0.001, 0.5028, 0.0735], ["C", 0.1394, 0.051, 0.0332], ["C", 0.4493, 0.1472, 0.0388], ["C", 0.3596, 0.4463, 0.035], ["C", 0.6461, 0.5458, 0.0339], ["C", 0.546, 0.8504, 0.0345], ["C", 0.8492, 0.9527, 0.0354], ["C", 0.7509, 0.2488, 0.0382], ["C", 0.049, 0.3534, 0.0379], ["C", 0.9563, 0.6515, 0.0344], ["C", 0.2544, 0.7516, 0.0347], ["Si", 0.9749, 0.0243, 0.9914], ["Si", 0.2941, 0.1136, 0.0034], ["Si", 0.2049, 0.3909, 0.0041], ["Si", 0.511, 0.4662, 0.9921], ["Si", 0.3901, 0.831, 0.9962], ["Si", 0.7017, 0.8948, 0.0005], ["Si", 0.6053, 0.181, 0.004], ["Si", 0.895, 0.3152, 0.0025], ["Si", 0.7999, 0.6025, 0.0021], ["Si", 0.117, 0.6795, 0.9974], ["Er", 0.996, 0.7904, 0.8933], ["O", 0.0438, 0.7139, 0.7951], ["O", 0.8327, 0.9118, 0.6637], ["O", 0.4538, 0.2889, 0.7639], ["Hf", 0.5212, 0.2897, 0.5419], ["O", 0.7117, 0.1301, 0.7822], ["Er", 0.1005, 0.513, 0.8201], ["O", 0.9519, 0.4705, 0.6591], ["O", 0.6504, 0.7833, 0.7716], ["Er", 0.7693, 0.1023, 0.8503], ["O", 0.2948, 0.0625, 0.8293], ["O", 0.2052, 0.9829, 0.6214], ["O", 0.0187, 0.3386, 0.4634], ["O", 0.8614, 0.6154, 0.5907], ["O", 0.8448, 0.4583, 0.9741], ["O", 0.7414, 0.3416, 0.718], ["Hf", 0.876, 0.6782, 0.6595], ["Er", 0.4023, 0.0583, 0.6517], ["O", 0.6798, 0.3986, 0.5668], ["Er", 0.2548, 0.7356, 0.625], ["O", 0.0861, 0.5755, 0.8857], ["O", 0.7112, 0.32, 0.8595], ["O", 0.4285, 0.5999, 0.7388], ["O", 0.9227, 0.6486, 0.464], ["Er", 0.2518, 0.385, 0.6136], ["O", 0.3812, 0.7537, 0.4889], ["O", 0.3541, 0.8351, 0.6821], ["O", 0.0741, 0.2696, 0.5842], ["Er", 0.4067, 0.9282, 0.8894], ["O", 0.3454, 0.9873, 0.9717], ["O", 0.8502, 0.946, 0.4633], ["O", 0.0696, 0.7614, 0.6686], ["O", 0.3229, 0.039, 0.5035], ["O", 0.8199, 0.6778, 0.8614], ["O", 0.6629, 0.6667, 0.6523], ["O", 0.2239, 0.4382, 0.4926], ["Er", 0.663, 0.3504, 0.7862], ["Er", 0.6639, 0.5342, 0.8843], ["O", 0.6439, 0.1091, 0.5499], ["Er", 0.2941, 0.6256, 0.9043], ["O", 0.7065, 0.8121, 0.5506], ["Er", 0.5038, 0.922, 0.5385], ["Hf", 0.4647, 0.6767, 0.8046], ["O", 0.545, 0.0226, 0.711], ["O", 0.9716, 0.1917, 0.7095], ["O", 0.5632, 0.3121, 0.9742], ["Hf", 0.8178, 0.6674, 0.7916], ["O", 0.2831, 0.5459, 0.6662], ["Er", 0.047, 0.992, 0.6776], ["Er", 0.1551, 0.0845, 0.5588], ["O", 0.4164, 0.7685, 0.9481], ["Hf", 0.3078, 0.5944, 0.5273], ["O", 0.1688, 0.5271, 0.975], ["Er", 0.4791, 0.0593, 0.7849], ["Er", 0.9258, 0.7538, 0.5387], ["Er", 0.8781, 0.3629, 0.6003], ["O", 0.8919, 0.4564, 0.7889], ["Er", 0.7494, 0.126, 0.7053], ["O", 0.3259, 0.2666, 0.6734], ["O", 0.9449, 0.9444, 0.9459], ["O", 0.9408, 0.1841, 0.973], ["O", 0.4189, 0.7375, 0.5729], ["O", 0.4185, 0.4644, 0.5727], ["O", 0.1258, 0.7625, 0.9522], ["O", 0.8585, 0.6286, 0.7241], ["O", 0.3727, 0.1933, 0.5811], ["O", 0.7485, 0.7449, 0.9745], ["Hf", 0.1505, 0.9313, 0.8113], ["O", 0.3518, 0.8375, 0.7814], ["O", 0.5777, 0.8692, 0.4632], ["O", 0.3184, 0.5511, 0.83], ["O", 0.5715, 0.0169, 0.8526], ["O", 0.1243, 0.9369, 0.7421], ["O", 0.1106, 0.0509, 0.4672], ["O", 0.4938, 0.724, 0.8694], ["O", 0.5612, 0.9539, 0.6157], ["Hf", 0.9411, 0.3961, 0.722], ["O", 0.7582, 0.2547, 0.4623], ["O", 0.6498, 0.0403, 0.9745], ["O", 0.5044, 0.1921, 0.4778], ["O", 0.6363, 0.5531, 0.8123], ["O", 0.9563, 0.9529, 0.568], ["O", 0.4921, 0.5245, 0.9415], ["O", 0.151, 0.4498, 0.7453], ["O", 0.9689, 0.9739, 0.842], ["Er", 0.5602, 0.79, 0.703], ["O", 0.6732, 0.5634, 0.4622], ["O", 0.1318, 0.7288, 0.4942], ["Hf", 0.7555, 0.0031, 0.5962], ["Hf", 0.3394, 0.4121, 0.7215], ["O", 0.2149, 0.8259, 0.8691], ["O", 0.469, 0.4661, 0.4915], ["O", 0.7932, 0.1751, 0.6305], ["Er", 0.6192, 0.6169, 0.5841], ["Er", 0.2119, 0.7268, 0.729], ["O", 0.1673, 0.5925, 0.5762], ["O", 0.2505, 0.2533, 0.9753]]}, "definitions": "The barrier for holes is the channel's valence edge less the insulator's, and that for electrons is the insulator's conduction edge less the channel's. By our own rule, the glass's valence edge passes over one filled level for every 20 anions, which in oxides usually puts it 0.2 to 0.7 eV under the highest, and with nitrogen can put it further. Its conduction edge passes over up to as many empty levels that are spread over fewer than ten atoms.", "run_times": ["r²SCAN and HSE06 on the channel's crystal in our DFT code (8 atoms): 9 s on 16 vCPUs (AMD EPYC).", "melt, quench and vibrations of the glass with PET-MAD, 6 runs (98 atoms): 1,581 to 2,340 s each on 4 vCPUs (AMD EPYC).", "r²SCAN relaxation of the glass in our DFT code, 6 runs (98 atoms): 238 to 460 s each on 16 vCPUs (AMD EPYC, Intel Xeon).", "levels of the glass in our DFT code, once with HSE06 and twice with dielectric-dependent PBE0, 6 runs (98 atoms): 352 to 919 s each on 16 vCPUs (AMD EPYC, Intel Xeon).", "melt and quench of the insulator on the channel with PET-MAD, 10 runs (227 atoms): 601 to 1,592 s each on 16 vCPUs (AMD EPYC, Intel Xeon).", "r²SCAN relaxation of the stack in our DFT code, 10 runs (227 atoms): 110 to 354 s each on 16 vCPUs (AMD EPYC, Intel Xeon)."]}